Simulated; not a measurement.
{"formula": "Mo2RuPd", "space_group": "I4/mmm", "property": "relaxed structure and formation energy", "method": {"name": "r²SCAN", "program": "dft", "known_error": "On alloys and other crystals with few anions or none in our tests, it missed measured formation enthalpies by 0.05 eV per atom and volumes by 1.5% on average. Its competing phases and elements may have used any of our builds. Put on one zero, their energies agreed within 0.13 meV per atom in nine of ten, but about one magnetic run in fifty ended in another state."}, "notes": ["A learned potential took the relaxation's first steps, and DFT finished it. No distortion of lower symmetry was looked for, except any that an order of spins or orbitals brings, so the crystal may be unstable against one.", "The hull is built from a list of measured and predicted phases of these elements, in the same method. Most of those were relaxed by a learned potential and then loosely by DFT, which in a few left the potential's cell as it was.", "In our tests the cohesive energies of 22 transition metals missed by 0.4 eV per atom on average, and a compound carries its elements' errors in proportion.", "The states at the Fermi level are averaged over about 0.1 eV.", "The formation energy is relative to bcc Mo, hcp Ru and fcc Pd (ferromagnetic in r²SCAN, unlike the real metal; the moments lower that metal by about 10 meV per Pd atom).", "Our list of phases has no other structure of this formula, so none was compared."], "structure": {"cell": {"a": 3.888, "c": 7.782}, "sites": [["Mo", "4d", 0, 0.5, 0.25], ["Ru", "2a", 0, 0, 0], ["Pd", "2b", 0, 0, 0.5]], "relaxed_in": "r²SCAN", "before_relaxation": {"source": "a calculated one from the Alexandria database", "space_group": "I4/mmm", "cell": {"a": 3.916, "c": 7.838}, "sites": [["Mo", "4d", 0, 0.5, 0.25], ["Ru", "2a", 0, 0, 0], ["Pd", "2b", 0, 0, 0.5]]}}, "values": {"formation_energy_eV_per_atom": 0.024, "energy_above_hull_meV_per_atom": 71, "cohesive_energy_eV_per_atom": 5.39, "band_gap_eV": 0.0, "states_at_fermi_level_per_eV_per_atom": 0.51, "unenhanced_sommerfeld_coefficient_mJ_per_K2_per_mol_of_atoms": 1.19, "density_g_per_cm3": 11.27, "volume_Å3_per_atom": 14.71, "magnetic_order": "none", "dimensions_of_bonding": 3, "is_polar": false, "nearest_neighbours_Å": {"Mo–Mo": 2.75, "Ru–Pd": 2.75}, "neighbours": {"Mo": "4 Mo at 2.75 Å, 4 Ru at 2.75 Å and 4 Pd at 2.75 Å [cuboctahedron]", "Ru": "4 Pd at 2.75 Å and 8 Mo at 2.75 Å [cuboctahedron]", "Pd": "4 Ru at 2.75 Å and 8 Mo at 2.75 Å [cuboctahedron]"}, "shortest_distances_of_other_pairs_Å": {"Ru–Ru": 3.89, "Pd–Pd": 3.89}, "lowest_mixture_of_other_formulas": [{"formula": "MoPd2", "space_group": "Immm", "share_of_atoms": 0.375, "formation_energy_eV_per_atom": -0.079, "structure_is_from": "the Materials Project"}, {"formula": "MoRu3", "space_group": "P6_3/mmc", "share_of_atoms": 0.333, "formation_energy_eV_per_atom": -0.05, "structure_is_from": "the Materials Project"}, {"formula": "Mo", "share_of_atoms": 0.292}], "energy_above_that_mixture_meV_per_atom": 71}, "notes_on_the_results": {"notes": ["No lower state came from starting with parallel or opposed spins."]}, "run_times": {"relaxation_and_ground_state": ["The learned potential PET-MAD, first guess at the structure, which DFT may not use (4 atoms): 10 s on 4 vCPUs (AMD EPYC).", "r²SCAN single point, 8 runs: from 4 s (4 atoms, 147 k-points, spin-polarised) to 44 s (8 atoms, 300 k-points, spin-polarised, light settings) on 4 vCPUs (Intel Xeon), summing to 2.1 min.", "r²SCAN relaxation (4 atoms, 600 k-points, 5 steps): 8 s on 4 vCPUs (Intel Xeon).", "r²SCAN relaxation (4 atoms, 3,456 k-points, 4 steps): 15 s on 16 vCPUs (Intel Xeon).", "r²SCAN single point with band energies (4 atoms, 800 k-points, bands at 301 k-points): 26 s on 4 vCPUs (Intel Xeon).", "Together these used 15 vCPU-minutes."]}}